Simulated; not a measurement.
{"material": "amorphous La₇₁Zr₂₉ oxide", "nominal_atomic_percent": {"La": 26.84, "O": 62.19, "Zr": 10.96}, "how_its_cells_were_made": "The learned potential PET-MAD-S 1.6 cooled 6 melts of about 100 atoms (starting temperature 4000 to 4400 K) at 89 to 97 K/ps, with its pressure corrected to DFT's, to 45% of their starting temperature, and then to 300 K in a few ps. VASP, in r²SCAN+rVV10 without spin, then relaxed each glass's atoms and volume at 0 K. Springs kept the hot anions from pairing. So fast a quench leaves more disorder than a real glass has, and the composition may really crystallise or unmix.", "cell": "Number 6 of 6. One cell's values scatter about the glass's.", "atoms_in_the_cell": {"La": 28, "O": 64, "Zr": 11}, "structure": {"method": "A learned potential's quench, last relaxed in r²SCAN+rVV10 by our DFT code.", "cubic_cell_side_angstrom": 11.839, "positions_angstrom": {"La": [[7.07, 4.55, 2.15], [2.14, 9.05, 6.9], [7.93, 4.67, 7.25], [11.66, 7.43, 9.45], [7.73, 1.34, 5.07], [5.55, 10.4, 4.77], [11.5, 0.48, 5.85], [0.46, 4.84, 1.28], [7.73, 7.51, 9.66], [9.93, 10.56, 3.21], [10.76, 7.13, 5.23], [8.36, 0.83, 8.58], [9.3, 2.16, 0.14], [9.57, 6.59, 0.96], [4.32, 9.15, 0.05], [5.35, 4.0, 5.01], [3.19, 7.48, 3.72], [0.11, 11.3, 9.18], [10.19, 3.74, 3.93], [1.68, 3.17, 9.88], [4.26, 6.59, 9.15], [4.41, 2.38, 1.01], [5.7, 10.13, 8.33], [9.16, 10.15, 11.39], [0.77, 1.25, 0.96], [2.24, 2.98, 3.92], [2.06, 5.34, 6.77], [2.08, 10.94, 3.28]], "O": [[8.53, 11.79, 1.22], [3.78, 10.49, 9.88], [6.55, 6.57, 7.92], [0.12, 6.95, 0.23], [6.43, 2.82, 6.84], [0.21, 9.18, 8.2], [5.57, 8.34, 10.07], [9.43, 4.12, 1.63], [2.52, 4.06, 0.24], [0.19, 4.81, 8.51], [0.15, 10.61, 4.47], [5.57, 8.07, 4.25], [4.89, 2.63, 10.45], [9.38, 2.44, 6.96], [1.94, 0.95, 4.97], [6.9, 5.65, 5.47], [0.46, 3.42, 5.68], [7.79, 6.8, 2.41], [10.28, 8.82, 1.62], [4.84, 7.22, 1.77], [2.15, 8.92, 1.81], [4.1, 5.96, 5.6], [0.31, 2.93, 2.69], [8.02, 10.01, 9.15], [9.66, 9.21, 5.23], [9.94, 0.3, 10.44], [2.67, 1.37, 2.3], [7.49, 10.01, 3.23], [2.4, 1.17, 11.17], [6.13, 0.6, 3.37], [3.69, 2.79, 6.23], [8.28, 2.82, 9.99], [7.6, 11.45, 6.61], [3.31, 7.0, 11.28], [3.22, 1.57, 8.64], [2.07, 7.02, 8.32], [4.6, 3.78, 2.87], [5.8, 0.7, 8.94], [6.94, 8.98, 6.5], [1.28, 7.21, 5.48], [0.07, 9.64, 10.91], [0.22, 1.93, 8.24], [1.52, 11.39, 7.28], [3.18, 9.58, 4.73], [10.18, 11.24, 7.56], [4.41, 11.4, 6.58], [7.01, 2.7, 0.68], [6.94, 9.38, 0.64], [6.06, 4.41, 8.95], [7.75, 3.44, 4.09], [4.99, 10.03, 2.32], [10.91, 5.88, 3.26], [3.38, 4.34, 8.53], [10.07, 5.03, 6.17], [9.64, 7.87, 10.82], [2.36, 5.63, 2.47], [7.8, 5.55, 11.25], [11.67, 2.98, 11.56], [9.86, 1.01, 4.2], [5.19, 0.1, 0.23], [0.14, 10.95, 1.66], [5.32, 4.72, 0.33], [4.41, 8.28, 7.32], [9.45, 7.78, 7.78]], "Zr": [[5.84, 7.27, 6.16], [2.96, 0.82, 6.73], [11.14, 3.48, 7.31], [4.2, 0.53, 10.27], [8.9, 9.61, 7.04], [6.54, 8.33, 2.42], [3.69, 5.7, 0.87], [6.71, 3.89, 10.78], [6.57, 11.36, 1.73], [4.89, 2.88, 8.3], [0.35, 8.93, 0.88]]}}, "density": {"method": "The volume that VASP's r²SCAN+rVV10 gave after the learned potential's quench.", "known_error": "It was 4% from the measured density (root mean square) in 45 oxide glasses and dense films.", "g_per_cm3": 5.92}, "thermal_conductivity": {"method": "Calculated by the harmonic theory of Allen and Feldman, in r²SCAN+rVV10 without spin, by our plane-wave PAW DFT code. That relaxed the cell's atoms again at its volume, to 0.003 eV/Å, and found its force constants by perturbation theory, at 500 eV and Γ. They were interpolated to 4×4×4 wavevectors, with the long-ranged forces of the Born charges. A mode's diffusivity sums its couplings to the others by the heat flux, and we gave that sum's delta function a Gaussian's standard deviation of 0.85 meV, which is four spacings of the lower half of the modes. The modes have Bose–Einstein statistics, and the structure is frozen at every temperature. Anharmonicity, the long free paths of sound waves, any electrons' heat and a film's interfaces are left out.", "known_error": "It usually reads low, and it failed its check on films. For about 55 bulk oxide glasses at room temperature, it gave a median 0.8 of the measured value, and 0.65 to 1.1 for eight in ten. About a quarter of those were measured as diffusivities, which we multiplied by our own heat capacities. For 19 oxide and nitride films the median was 0.8 too, but that range was 0.5 to 1.6, and it predicted the changes between one laboratory's films no better than assuming none. In–Zn and In–Ga–Zn oxides read 0.45 to 0.75, and no oxide of Hf or Zr could be checked. Other temperatures are nearly unchecked, and the cold values can be much lower still, as Si₃N₄'s was at 100 K.", "at_300_k_w_per_m_k": 0.722, "along_x_y_and_z_at_300_k_w_per_m_k": [0.677, 0.727, 0.76], "by_temperature_w_per_m_k": {"100 K": 0.404, "150 K": 0.537, "200 K": 0.625, "250 K": 0.683, "300 K": 0.722, "400 K": 0.767, "500 K": 0.79, "600 K": 0.804}}, "dielectric_response": {"method": "Perturbation theory in r²SCAN+rVV10 by our DFT code, on a shifted 2×2×2 mesh, with the ions' part from the harmonic modes at Γ. One soft mode can dominate that part in a cell.", "known_error": "These weren't themselves checked against measurements. In 356 oxide cells both constants were a median 2% above those of a method in VASP, whose static constant erred by about 25% against measured oxides. That one was 1.6 to 1.8 times too high for five of nine films with much La or Zr, and only 0.4 to 0.6 of the four highest measured constants, those of Nb₂O₅, SrTa₂O₆, LaLuO₃ and a bismuth borate.", "electronic_dielectric_constant": 4.28, "static_dielectric_constant": 21.6, "mean_born_charges_e": {"La": 4.09, "O": -2.61, "Zr": 4.79}}, "run_times": ["r²SCAN+rVV10 relaxation, perturbation theory with a field and Allen–Feldman sums in our DFT code (103 atoms): 914 s on 16 vCPUs (AMD EPYC)."]}